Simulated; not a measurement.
{"formula": "SrCu2F8", "space_group": "C2/m", "property": "band gap", "method": {"name": "HSE06, without phonons or spin–orbit coupling, but for the values that name the coupling", "program": "dft", "known_error": "In our one test on a compound with trivalent Cu, Ag or Au, the mixed-valent AgO, HSE06's gap was a few tenths of an eV narrower than the measured one, though it often overstates other metals' gaps between d levels."}, "notes": ["If this gap lies between the filled and the empty d levels of Cu, HSE06 may overstate it, since in pyrite it sets such levels over 1 eV farther apart than GW does (Zhang and Jiang, 2021, Front. Chem. 9, 747972).", "HSE06's band edges were sought on its k-mesh, at points where the ground state's bands lie at or near their edges, and where its own levels pointed to a narrower gap. So a place that symmetry doesn't fix is usually taken from those bands, and is only rough.", "Coordinates of k are in the reciprocal axes of the conventional cell."], "caution": "The crystal's structure or ground state is in some doubt; see the notes after the results.", "structure": {"cell": {"a": 8.623, "b": 7.346, "c": 4.858, "beta": 101.37}, "sites": [["Sr", "2a", 0, 0, 0], ["Cu", "4i", 0.3801, 0, 0.72], ["F", "4i", 0.1725, 0, 0.6654], ["F", "4i", 0.4109, 0, 0.2279], ["F", "8j", 0.12, 0.262, 0.2672]], "relaxed_in": "r²SCAN+rVV10", "starting_structure": "a calculated one from the Alexandria database"}, "values": {"band_gap_eV": 3.47, "gap_type": "indirect", "valence_top_at": "zone-boundary point k = (0, 0, 0.5)", "conduction_bottom_at": "zone-boundary point k = (1, 0, 0)", "least_direct_gap_eV": 3.67, "least_direct_gap_at": "near k = (0.79, 0, −0.53)", "band_gap_with_spin_orbit_eV": 3.46}, "ground_state": {"method": "r²SCAN+rVV10", "program": "dft", "energy_above_hull_meV_per_atom": 108, "band_gap_eV": 1.16, "magnetic_order": "none"}, "notes_on_the_results": {"notes": ["The gap with spin–orbit coupling is HSE06's, less the 0.01 eV that the coupling takes from the gap in r²SCAN on this structure.", "In hindsight, the test on AgO probably shows no error of HSE06's.", "The remaining notes are on the crystal's structure and ground state.", "Another structure of this formula, one from Alexandria in space group C2, lies 41 meV per atom below the crystal."]}, "run_times": {"this_property": ["HSE06 single point with band energies (11 atoms, 108 k-points, bands at 6 k-points): 20 s on 16 vCPUs (AMD EPYC).", "r²SCAN single point, 2 runs (11 atoms): 7 s (60 k-points) and 16 s (256 k-points) on 4 vCPUs (AMD EPYC).", "r²SCAN single point with band energies (11 atoms, 60 k-points, bands at 128 k-points): 8 s on 16 vCPUs (AMD EPYC).", "r²SCAN single point with band energies (11 atoms, 60 k-points, bands at 66 k-points): 14 s on 4 vCPUs (AMD EPYC).", "r²SCAN+SOC single point with band energies (11 atoms, 60 k-points, with a search for the band edges over many further k-points): 14 s on 16 vCPUs (AMD EPYC).", "Together these used 14 vCPU-minutes.", "Of these, the runs added for a study of the band edges with spin–orbit coupling (methods run: r²SCAN, r²SCAN+SOC) used 8.3 vCPU-minutes.", "A calculation may also rest on runs that weren't added for it."]}}